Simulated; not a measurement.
{"formula": "TiNbPd6", "space_group": "P4/mmm", "property": "magnetocrystalline anisotropy and orbital moments", "method": {"name": "r²SCAN with spin–orbit coupling, in the projected form, by second variation, summed by tetrahedra", "program": "dft", "known_error": "On 20 ferromagnetic metals in our tests, given their measured structures and orders, it had the measured easy direction for 16 and the anisotropy constant within a factor of two for 10, but another order can reverse its sign. r²SCAN has no unique form for spins that can tilt. On 60 random magnets with small cells, in the DFT code but with smearing, older PAW data and coarser k-meshes, the spin–orbit part in its multicollinear form, which we trust less, differed from the projected form's by a median of 21%, and had the other sign for 6. In the projected form, second variation came within 10% of self-consistent runs for 56 of the 58 of those that had both."}, "notes": ["In the calculated order, spins are opposed in all of the Nb–Nb pairs at 3.92 Å and in all of the Ti–Ti pairs at 3.92 Å. The real crystal's pattern can be another.", "The anisotropy is for 0 K, and includes the dipolar energy. We haven't tested the orbital moments against measurements.", "The remaining notes are on the crystal's structure and ground state.", "r²SCAN can give a metal moments that are too large, or that the real one lacks, and can choose the wrong order."], "structure": {"cell": {"a": 5.549, "c": 3.921}, "sites": [["Ti", "1a", 0, 0, 0], ["Nb", "1c", 0.5, 0.5, 0], ["Pd", "2f", 0, 0.5, 0], ["Pd", "4k", 0.2499, 0.2499, 0.5]], "relaxed_in": "r²SCAN", "starting_structure": "a calculated one from the Alexandria database"}, "values": {"anisotropy_constant_MJ_per_m3": 0.31, "anisotropy_energy_meV_per_magnetic_atom": 0.12, "easy_axis": "c", "direction_is_clear_of_the_k_point_error": true, "orbital_moments_μB": {"spins along c": {"Ti": 0.006, "Nb": -0.037}, "spins along a": {"Ti": -0.003, "Nb": -0.03}}}, "ground_state": {"method": "r²SCAN", "program": "dft", "energy_above_hull_meV_per_atom": 73, "magnetic_order": "antiferromagnetic"}, "notes_on_the_results": {"notes": ["Spin–orbit coupling is added to the collinear state by second variation. In r²SCAN the spin moments within atomic spheres are Ti ±0.62, Nb ±0.46 μB. The magnetic atoms are taken to be those of Ti and Nb.", "The easy axis is c. Spins at right angles to it, along a, cost 0.118 meV per magnetic atom more, so K = 0.314 MJ/m³, to within about 0.112 from the k-points and how they are summed.", "In meV per magnetic atom, the energy along a less that along c is made of +0.034 from spin–orbit coupling in second variation with smearing, +0.084 from removing the smearing and +0.000 from the dipolar fields between the atoms (without a sample's shape). Half the change in each element's spin–orbit energy is Ti −0.013, Nb +0.030, Pd +0.018. That splits what two elements cause together equally between them, and would add up to the first part if second order were exact. The shares leave out what removing the smearing adds, so they are at best a rough guide to which element causes the anisotropy.", "Orbital moments are means over a site's atoms, projected on orthogonalised (Löwdin) atomic orbitals, in second variation, and positive where parallel to the atom's spin.", "The dipolar part is summed over the spin density of the run without spin–orbit coupling. It leaves out each atom's field on itself, taking an atom to be all the points that lie nearest to it.", "In its projected form, r²SCAN sees the spin density only along the direction that is being tested, so a tilt of the spins away from that direction has no exchange field.", "The finest k-mesh has 6,615 points. The directions' energies are summed on it by tetrahedra, which have no smearing but converge more slowly with the k-mesh. The density, the spin and orbital moments and the elements' shares have a Gaussian smearing of 0.1 eV. The PAW data and the cutoff, of 429 eV, are the defaults of the DFT code."]}, "run_times": {"this_property": ["r²SCAN single point (16 atoms, 245 k-points, spin-polarised): 67 s on 8 vCPUs (Intel Xeon).", "NumPy and SciPy, dipolar sum over the spin density: 12 s on 8 vCPUs (Intel Xeon).", "r²SCAN single point with force-theorem magnetic anisotropy, continued from the converged state, 2 runs (16 atoms, 245 k-points, spin-polarised): 13 min (1,960-point k-mesh for the non-self-consistent bands) and 25 min (6,615-point k-mesh for the non-self-consistent bands) on 8 vCPUs (Intel Xeon).", "Together these used 5.3 vCPU-hours."]}}